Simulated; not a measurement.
{"formula": "MnCoSb", "space_group": "Fm-3m", "property": "shifts of the vibrations at Γ with pressure", "method": {"name": "harmonic modes at Γ, from force constants by displacements in r²SCAN, in cells with 2% less and more volume, with the shape and atoms relaxed, in the same magnetic order", "program": "The DFT code, with our own scripts for the modes and their slopes", "known_error": "In our only test on a metal, Sb, the slope was nearly twice the measured one, while in 14 insulators without moments, half of 62 measured slopes, all under 10 cm⁻¹ per GPa, were met within 0.4."}, "notes": ["A Grüneisen parameter is −d ln ν/d ln V, and a slope is that times the frequency over the bulk modulus, both at zero pressure and 0 K.", "In our tests, two codes' Grüneisen parameters differed by up to 0.15 for lines above 170 cm⁻¹, and mostly by up to 0.4 for those from 90 to 150, and none under 90 was compared. For a line near 90 cm⁻¹ that pressure softens fast, they were −5.9 and −4.4.", "In our tests on 20 non-magnetic metals in r²SCAN, 1.5 times the k-points along each axis changed the highest line's Grüneisen parameter by 3% or less in 18, and by 10 and 14% in the other two.", "The k-points can move a metal's low modes far: in our tests a denser mesh raised one by half in one metal, and made a large imaginary one real in another.", "The values leave out spin–orbit coupling.", "The remaining notes are on the crystal's structure and ground state.", "r²SCAN can give a metal moments that are too large, or that the real one lacks, and can choose the wrong order.", "r²SCAN's large moments on Mn made several metals' volumes over 5% too large in our tests."], "caution": "Some of these results are doubtful; see the notes after them.", "values": {"highest_mode_slope_cm-1_per_GPa": 4.7, "highest_mode_gruneisen_parameter": 1.69, "least_gruneisen_parameter_of_modes_from_50_cm-1": 0.4, "modes": [{"frequency_cm-1": 83, "symmetry": "T2u", "allowed_in": "neither Raman nor infrared", "gruneisen_parameter": 0.6, "slope_cm-1_per_GPa": 0.5, "kinetic_energy_and_motion": "Mn 53%, Sb 43%"}, {"frequency_cm-1": 103, "symmetry": "T1u", "allowed_in": "infrared", "gruneisen_parameter": 0.4, "slope_cm-1_per_GPa": 0.4, "kinetic_energy_and_motion": "Mn 61%, Sb 38%"}, {"frequency_cm-1": 109, "symmetry": "T1u", "allowed_in": "infrared", "gruneisen_parameter": 1.1, "slope_cm-1_per_GPa": 1.2, "kinetic_energy_and_motion": "Sb 64%, Mn 28%"}, {"frequency_cm-1": 111, "symmetry": "T1g", "allowed_in": "neither Raman nor infrared", "gruneisen_parameter": 1.3, "slope_cm-1_per_GPa": 1.4, "kinetic_energy_and_motion": "Sb 80%, Co 20%"}, {"frequency_cm-1": 121, "symmetry": "T2g", "allowed_in": "Raman", "gruneisen_parameter": 1.4, "slope_cm-1_per_GPa": 1.6, "kinetic_energy_and_motion": "Sb 88%"}, {"frequency_cm-1": 122, "symmetry": "Eg", "allowed_in": "Raman", "gruneisen_parameter": 1.6, "slope_cm-1_per_GPa": 1.9, "kinetic_energy_and_motion": "Sb 84%, Co 16%"}, {"frequency_cm-1": 147, "symmetry": "Eu", "allowed_in": "neither Raman nor infrared", "gruneisen_parameter": 1.4, "slope_cm-1_per_GPa": 2.1, "kinetic_energy_and_motion": "Mn 65%, Co 35%"}, {"frequency_cm-1": 149, "symmetry": "T1u", "allowed_in": "infrared", "gruneisen_parameter": 1.7, "slope_cm-1_per_GPa": 2.5, "kinetic_energy_and_motion": "Mn 66%, Sb 25%"}, {"frequency_cm-1": 151, "symmetry": "T2u", "allowed_in": "neither Raman nor infrared", "gruneisen_parameter": 1.6, "slope_cm-1_per_GPa": 2.4, "kinetic_energy_and_motion": "Mn 46%, Sb 39%, Co 15%"}, {"frequency_cm-1": 156, "symmetry": "A1g", "allowed_in": "Raman", "gruneisen_parameter": 0.8, "slope_cm-1_per_GPa": 1.2, "kinetic_energy_and_motion": "Sb 92%"}, {"frequency_cm-1": 158, "symmetry": "T2g", "allowed_in": "Raman", "gruneisen_parameter": 1.1, "slope_cm-1_per_GPa": 1.7, "kinetic_energy_and_motion": "Sb 99%"}, {"frequency_cm-1": 173, "symmetry": "T1u", "allowed_in": "infrared", "gruneisen_parameter": 2.77, "slope_cm-1_per_GPa": 4.8, "kinetic_energy_and_motion": "Mn 68%, Sb 18%"}, {"frequency_cm-1": 174, "symmetry": "T2u", "allowed_in": "neither Raman nor infrared", "gruneisen_parameter": 1.18, "slope_cm-1_per_GPa": 2.0, "kinetic_energy_and_motion": "Mn 61%, Co 29%"}, {"frequency_cm-1": 182, "symmetry": "T1u", "allowed_in": "infrared", "gruneisen_parameter": 1.32, "slope_cm-1_per_GPa": 2.4, "kinetic_energy_and_motion": "Mn 45%, Sb 31%, Co 24%"}, {"frequency_cm-1": 190, "symmetry": "A2u", "allowed_in": "neither Raman nor infrared", "gruneisen_parameter": 1.91, "slope_cm-1_per_GPa": 3.6, "kinetic_energy_and_motion": "Mn 99%"}, {"frequency_cm-1": 197, "symmetry": "T1u", "allowed_in": "infrared", "gruneisen_parameter": 1.73, "slope_cm-1_per_GPa": 3.4, "kinetic_energy_and_motion": "Mn 52%, Sb 42%"}, {"frequency_cm-1": 218, "symmetry": "T1g", "allowed_in": "neither Raman nor infrared", "gruneisen_parameter": 1.15, "slope_cm-1_per_GPa": 2.5, "kinetic_energy_and_motion": "Co 80%, Sb 20%; stretches Co–Sb"}, {"frequency_cm-1": 221, "symmetry": "T2g", "allowed_in": "Raman", "gruneisen_parameter": 1.44, "slope_cm-1_per_GPa": 3.2, "kinetic_energy_and_motion": "Co 96%; stretches Co–Sb"}, {"frequency_cm-1": 223, "symmetry": "A2u", "allowed_in": "neither Raman nor infrared", "gruneisen_parameter": 1.45, "slope_cm-1_per_GPa": 3.2, "kinetic_energy_and_motion": "Co 99%; stretches Co–Sb"}, {"frequency_cm-1": 228, "symmetry": "A1g", "allowed_in": "Raman", "gruneisen_parameter": 1.53, "slope_cm-1_per_GPa": 3.5, "kinetic_energy_and_motion": "Co 92%; stretches Co–Sb"}, {"frequency_cm-1": 230, "symmetry": "Eu", "allowed_in": "neither Raman nor infrared", "gruneisen_parameter": 1.56, "slope_cm-1_per_GPa": 3.6, "kinetic_energy_and_motion": "Co 65%, Mn 35%; stretches Co–Sb"}, {"frequency_cm-1": 240, "symmetry": "T2g", "allowed_in": "Raman", "gruneisen_parameter": 1.48, "slope_cm-1_per_GPa": 3.5, "kinetic_energy_and_motion": "Co 91%; stretches Co–Sb"}, {"frequency_cm-1": 242, "symmetry": "T1u", "allowed_in": "infrared", "gruneisen_parameter": 1.69, "slope_cm-1_per_GPa": 4.1, "kinetic_energy_and_motion": "Mn 73%, Sb 16%"}, {"frequency_cm-1": 255, "symmetry": "T1u", "allowed_in": "infrared", "gruneisen_parameter": 1.54, "slope_cm-1_per_GPa": 3.9, "kinetic_energy_and_motion": "Co 62%, Mn 27%; stretches Co–Sb"}, {"frequency_cm-1": 258, "symmetry": "Eg", "allowed_in": "Raman", "gruneisen_parameter": 1.16, "slope_cm-1_per_GPa": 3.0, "kinetic_energy_and_motion": "Co 84%, Sb 16%; stretches Co–Sb"}, {"frequency_cm-1": 267, "symmetry": "T2u", "allowed_in": "neither Raman nor infrared", "gruneisen_parameter": 1.75, "slope_cm-1_per_GPa": 4.7, "kinetic_energy_and_motion": "Co 51%, Mn 40%; stretches Co–Sb"}, {"frequency_cm-1": 281, "symmetry": "T1u", "allowed_in": "infrared", "gruneisen_parameter": 1.69, "slope_cm-1_per_GPa": 4.7, "kinetic_energy_and_motion": "Mn 57%, Co 39%"}], "bulk_modulus_GPa": 100}, "structure": {"cell": {"a": 11.673}, "sites": [["Mn", "4a", 0, 0, 0], ["Mn", "4b", 0.5, 0.5, 0.5], ["Mn", "24d", 0, 0.25, 0.25], ["Co", "32f", 0.1222, 0.1222, 0.1222], ["Sb", "8c", 0.25, 0.25, 0.25], ["Sb", "24e", 0.2579, 0, 0]], "relaxed_in": "r²SCAN", "starting_structure": "a calculated one from the Open Quantum Materials Database"}, "ground_state": {"method": "r²SCAN", "program": "dft", "energy_above_hull_meV_per_atom": 0, "magnetic_order": "ferrimagnetic"}, "notes_on_the_results": {"notes": ["If it's really a metal, free electrons largely hide the infrared lines.", "A separate calculation of its harmonic spectrum, by frozen waves, found no imaginary mode at its own wavevectors."]}, "run_times": {"this_property": ["r²SCAN relaxation in a fixed cell, 3 runs (24 atoms, 6×6×6 k-mesh, spin-polarised): from 35 s (3 steps) to 63 s (4 steps) on 16 vCPUs (AMD EPYC), summing to 2.2 min.", "r²SCAN finite-difference Γ-point phonons with their ground state, 3 runs (24 atoms, 6×6×6 k-mesh, spin-polarised): 31 to 43 min each on 16 vCPUs (AMD EPYC), summing to 1.9 h.", "Together these used 31 vCPU-hours."]}}